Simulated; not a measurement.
{"formula": "NiPd6Cu", "space_group": "P4/mmm", "property": "optical response and colour of a metal", "method": {"name": "r²SCAN", "program": "dft", "known_error": "In our tests on 21 metals, its reflectance near 633 nm missed the measured one by 4 percentage points in the median, but by 19 to 28 in copper, TiN and AuAl₂, and in an earlier test by 38 in VN."}, "notes": ["The spectrum is that of independent particles, without local fields or spin–orbit coupling. The free electrons' damping isn't calculated, but taken as 0.1 eV. The transitions between bands are smeared by 0.1 eV, and their lifetimes, which would smooth peaks and dips, are left out.", "A reflectance is a flat surface's at normal incidence, and the colour is that of its mirror reflection in daylight. They and ε are means over polarisations. The film is free-standing and has that mean ε, and the sunlight is AM1.5G. The sphere is far smaller than the wavelength, and a value for a range is a mean over photon energy.", "These are the figures of the magnetic order that is given, and can change much with that order. The plasma energy and colour can be far off if the moments are false.", "The lowest plasmon is taken as the first energy at which ε₁ rises through zero with an ε₂ under 2, or under 5 if that zero is sharp. The strongest peak of energy loss can lie far higher.", "The remaining notes are on the crystal's structure and ground state.", "r²SCAN can give a metal moments that are too large, or that the real one lacks, and can choose the wrong order."], "values": {"unscreened_plasma_energy_of_free_electrons_eV": 5.97, "least_unscreened_plasma_energy_over_polarisations_eV": 5.76, "polarisation_of_plasmon_and_onset": "none, as they are those of the mean ε", "lowest_plasmon_eV": 7.78, "interband_onset_eV": null, "reflectance_percent": {"450 nm": 64, "550 nm": 69, "633 nm": 72, "650 nm": 73}, "permittivity_at_633_nm": {"ε1": -16, "ε2": 19}, "interband_ε2": {"0.5 eV": 111, "0.75 eV": 63, "1 eV": 43, "1.25 eV": 32, "1.5 eV": 28, "2 eV": 18, "3 eV": 10, "5 eV": 5.2}, "plasmonic_quality_−ε1/ε2_at_633_nm": 0.86, "colour_CIELAB": {"L*": 87, "a*": 1, "b*": 4, "C*": 4}, "sunlight_absorbed_by_an_opaque_piece_percent": 26, "daylight_through_a_10_nm_film_percent": 23, "width_of_hyperbolic_range_eV": 0.0, "absorption_of_a_small_sphere_in_water_um2_per_um3": {"400 to 700 nm": 16, "700 to 1350 nm": 3.1}, "mean_interband_ε2_from_800_to_2500_nm": 49}, "structure": {"cell": {"a": 3.844, "c": 7.631}, "sites": [["Ni", "1a", 0, 0, 0], ["Pd", "1c", 0.5, 0.5, 0], ["Pd", "1d", 0.5, 0.5, 0.5], ["Pd", "4i", 0, 0.5, 0.2479], ["Cu", "1b", 0, 0, 0.5]], "relaxed_in": "r²SCAN", "starting_structure": "a calculated one from the Alexandria database"}, "ground_state": {"method": "r²SCAN", "program": "dft", "energy_above_hull_meV_per_atom": 29, "magnetic_order": "ferromagnetic"}, "notes_on_the_results": {"notes": ["The free electrons' plasma energy is 5.97 eV (6.1 across c and 5.8 along c). With the transitions between bands, the lowest plasmon lies at 7.78 eV, where the mean ε₁ rises through zero and ε₂, with the free electrons' part, is 1.9. By axis, the lowest plasmons are: 7.82 eV across c and 7.70 eV along c.", "The mean ε₂ of the transitions between bands is already over 1 at 0.3 eV, the lowest energy that is looked at, so no onset is given. A clear window, in which it stays under 1 just above the plasmon, is looked for only where the plasmon lies under 5 eV.", "The absorption of a small sphere of it in water has no strong, clear peak between 0.5 and 5 eV, but rises to 95 μm² per μm³ by 5 eV. The sphere's plasmon needs ε₁ near −3.5 and a small ε₂.", "From 7.70 eV to 7.82 eV, ε₁ is negative for one polarisation and positive for another. But to count as hyperbolic it has to be larger in size than ε₂ in both, and no such range is 0.05 eV wide. Within that stretch it comes nearest at 7.76 eV, where ε is −0.07 + 1.9i across c and 0.07 + 1.9i along c."]}, "run_times": {"this_property": ["r²SCAN single point with independent-particle optics (8 atoms, 784 k-points, 71 empty bands, k·p interpolation between the k-points, spin-polarised): 47 min on 16 vCPUs (AMD EPYC)."]}}